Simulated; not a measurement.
{"formula": "MgZr3N", "space_group": "C2/m", "property": "relaxed structure and formation energy", "method": {"name": "r²SCAN", "program": "dft", "known_error": "On compounds other than oxides and halides in our tests, it missed measured formation enthalpies by 0.06 eV per atom and volumes by 1.6% on average. Its competing phases and elements may have used any of our builds. Put on one zero, their energies agreed within 0.13 meV per atom in nine of ten, but about one magnetic run in fifty ended in another state."}, "notes": ["A learned potential took the relaxation's first steps, and DFT finished it. No distortion of lower symmetry was looked for, except any that an order of spins or orbitals brings, so the crystal may be unstable against one.", "The hull is built from a list of measured and predicted phases of these elements, in the same method. Most of those were relaxed by a learned potential and then loosely by DFT, which in a few left the potential's cell as it was.", "In our tests the cohesive energies of 22 transition metals missed by 0.4 eV per atom on average, and a compound carries its elements' errors in proportion.", "The states at the Fermi level are averaged over about 0.1 eV.", "A label such as Zr1 counts that element's sites, in the structure's order.", "The formation energy is relative to hcp Mg, ω-Zr (lower in r²SCAN than its usual form) and N₂ molecules."], "structure": {"cell": {"a": 10.58, "b": 4.708, "c": 8.161, "beta": 113.34}, "sites": [["Mg", "4i", 0.1108, 0, 0.4404], ["Zr", "4i", 0.1439, 0, 0.9358], ["Zr", "4i", 0.353, 0, 0.3276], ["Zr", "4i", 0.3928, 0, 0.8088], ["N", "4i", 0.3789, 0, 0.0742]], "relaxed_in": "r²SCAN", "before_relaxation": {"source": "a calculated one from the Alexandria database", "space_group": "C2/m", "cell": {"a": 10.593, "b": 4.73, "c": 8.224, "beta": 113.8}, "sites": [["Mg", "4i", 0.1118, 0, 0.4396], ["Zr", "4i", 0.1425, 0, 0.9366], ["Zr", "4i", 0.3542, 0, 0.3274], ["Zr", "4i", 0.3917, 0, 0.8088], ["N", "4i", 0.3785, 0, 0.0735]]}}, "values": {"formation_energy_eV_per_atom": -0.774, "energy_above_hull_meV_per_atom": 64, "cohesive_energy_eV_per_atom": 5.49, "band_gap_eV": 0.0, "states_at_fermi_level_per_eV_per_atom": 0.57, "unenhanced_sommerfeld_coefficient_mJ_per_K2_per_mol_of_atoms": 1.35, "density_g_per_cm3": 5.55, "volume_Å3_per_atom": 18.66, "magnetic_order": "none", "dimensions_of_bonding": 3, "is_polar": false, "nearest_neighbours_Å": {"Zr–N": 2.19, "Mg–Mg": 2.87}, "neighbours": {"Mg": "1 Mg at 2.87 Å and 9 Zr at 2.95 to 3.44 Å", "Zr1": "3 N (1 at 2.29 and 2 at 2.36 Å), 11 Zr at 3.08 to 3.59 Å and 1 Mg at 3.18 Å", "Zr2": "1 N at 2.19 Å, 5 Mg (2 at 2.95, 1 at 3.05 and 2 at 3.44 Å) and 8 Zr (7 at 3.08 to 3.35 and 1 at 3.78 Å)", "Zr3": "2 N at 2.22 and 2.23 Å (93° apart), 10 Zr at 3.05 to 3.78 Å and 3 Mg (2 at 3.10 and 1 at 3.29 Å)", "N": "6 Zr at 2.19 to 2.36 Å [NZr₆ octahedron, angles 85 to 97°]"}, "lowest_mixture_of_other_formulas": [{"formula": "Zr2N", "space_group": "P4_2/mnm", "share_of_atoms": 0.6, "formation_energy_eV_per_atom": -1.38, "structure_is_from": "the Materials Project"}, {"formula": "MgZr", "space_group": "P4/nmm", "share_of_atoms": 0.4, "formation_energy_eV_per_atom": -0.023, "structure_is_from": "OQMD"}], "energy_above_that_mixture_meV_per_atom": 64}, "notes_on_the_results": {"notes": ["Through its 3 N, Zr1 shares edges with 2 Zr, and corners with 11 Zr (Zr–N–Zr 87 to 176°). Through its 1 N, Zr2 shares corners with 5 Zr (Zr–N–Zr 87 to 177°). Through its 2 N, Zr3 shares an edge with 1 Zr, and corners with 8 Zr (Zr–N–Zr 90 to 177°). That count leaves out Mg.", "Another structure of this formula, one built by analogy with a form of Zr₃ZnN, in space group Cmcm, lies 30 meV per atom below the crystal. That structure has a formation energy of −0.804 eV per atom and 18.7 Å³ per atom, and is listed with 10 atoms in its primitive cell. On its own mesh of k-points, that structure's gap is zero in r²SCAN.", "No lower state came from starting with parallel or opposed spins."]}, "run_times": {"relaxation_and_ground_state": ["The learned potential PET-MAD, first guess at the structure, which DFT may not use (10 atoms): 20 s on 4 vCPUs (AMD EPYC).", "r²SCAN single point, 4 runs (10 atoms): from 10 s (192 k-points, light settings) to 16 s (60 k-points, spin-polarised) on 4 vCPUs (AMD EPYC), summing to 48 s.", "r²SCAN single point, 9 runs: from 10 s (10 atoms, 480 k-points) to 26 s (20 atoms, 120 k-points, spin-polarised, light settings) on 16 vCPUs (AMD EPYC), summing to 2.2 min.", "r²SCAN relaxation (10 atoms, 240 k-points, 7 steps): 18 s on 16 vCPUs (AMD EPYC).", "r²SCAN single point with band energies (10 atoms, 240 k-points, bands at 347 k-points): 14 s on 16 vCPUs (AMD EPYC).", "Together these used 49 vCPU-minutes."]}}